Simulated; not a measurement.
{"formula": "Ra2EuSbO6", "space_group": "Fm-3m", "property": "refractive index and optical absorption", "method": {"name": "r²SCAN by independent particles, moved to HSE06's gap, without excitons, local fields, phonons or spin–orbit coupling", "program": "dft", "known_error": "We have no test on magnets, and in our tests on 54 other crystals with direct gaps over 1.2 eV, it missed the refractive index measured below the gap by 3% on average."}, "notes": ["Spin–orbit coupling, which is left out, splits a partly filled f shell, and may change the gap and this spectrum markedly.", "The onsets share the error of HSE06's gap. We have no test on trivalent europium, whose empty 4f level may set the gap, and in our tests on three chalcogenides of divalent europium, whose gaps start from 4f levels, HSE06 was 1 to 1.5 eV narrower than the measured gap.", "The remaining notes are on the crystal's structure and ground state.", "Nearly all the compounds of Ra from which the hull is built are copies of like elements' compounds, so a missing competing phase is likelier than usual.", "r²SCAN puts Eu's filled 4f levels too high, which narrows the gap of a compound of divalent Eu or closes it, and its volume can be 5% too small. It also binds trivalent Eu too weakly, by about 0.6 eV for each Eu atom beyond its usual error, in our test against measurement.", "Beside the open 4f shell of trivalent Ce, Eu or Yb, the gap in r²SCAN usually opens at the 4f levels, and was 4 to 8 times too narrow in our tests on five oxides.", "r²SCAN can choose the wrong magnetic order, or give one to a crystal that really has none."], "caution": "The crystal's structure or ground state is in some doubt; see the notes after the results.", "values": {"refractive_index_at_long_wavelengths": 1.9, "electronic_permittivity": 3.62, "refractive_index_at_589_nm": 1.93, "abbe_number": 34, "onset_of_direct_absorption_at_1_per_μm_eV": 3.48, "onset_above_band_gap_eV": 0.14, "onset_of_direct_absorption_at_10_per_μm_eV": 3.75, "direct_absorption_at_589_nm_per_μm": 0, "efficiency_of_an_ideal_solar_cell_0.5_μm_thick_by_direct_absorption_percent": 1.3}, "structure": {"cell": {"a": 8.598}, "sites": [["Ra", "8c", 0.25, 0.25, 0.25], ["Eu", "4a", 0, 0, 0], ["Sb", "4b", 0.5, 0.5, 0.5], ["O", "24e", 0.2668, 0, 0]], "relaxed_in": "r²SCAN", "starting_structure": "a guess, made by putting other elements into another crystal's structure, with its cell estimated from like compounds, by learned potentials and a fit to DFT's volumes"}, "ground_state": {"method": "r²SCAN", "program": "dft", "energy_above_hull_meV_per_atom": 0, "magnetic_order": "ferromagnetic", "kind_of_order_is_decided_in_this_method": false}, "notes_on_the_results": {"notes": ["Every transition is moved up by 2.96 eV, which makes the least direct gap 3.43 eV, as in HSE06. The band gap in HSE06 is 3.34 eV, and without phonons nothing is absorbed between the two.", "The transition across r²SCAN's least direct gap, at L, is forbidden or nearly so: its Kane energy 2|p|²/m is under 0.01 eV. No transition at that point up to 3.0 eV higher has a mean Kane energy of 1 eV.", "Some polarisation reaches 1 per μm at 3.47 eV, and at 3.58 eV all of them do, a spread of 0.11 eV.", "Up to 10 eV, the mean ε₂, smoothed by 0.1 eV, has peaks of 1.2 at 3.8 eV, 0.61 at 5.0 eV, 0.68 at 5.7 eV and 3.6 at 9.2 eV.", "The mean indices, the absorption, its onsets and the efficiency are from n and k averaged over the three principal polarisations, whose permittivities are the eigenvalues of the complex tensor. The electronic permittivity is the mean of those eigenvalues in the static limit, and so needn't be the mean index squared.", "The shift exceeds the gap that it corrects, so the strength of the absorption near the edge is uncertain. Where that absorption is strong, the index is uncertain too, even at long wavelengths. A first run for the transitions at the least direct gap, which isn't listed, settled in another electronic state. It was repeated from the ground state's saved density, and its time includes finding that density again. That density is from an SCF without the optical output, with a smearing of 0.05 eV, starting moments of up to 5.93 μB (the ground state's reach 5.93) and the setting mixing: {negative_modes: turned}. The listed iterations are the optical run's alone. In a magnet one shift for all transitions is crude, and those within an ion's own shell, which colour many such crystals, are missing. Its magnetic order, with its orbitals, has less symmetry than the given structure, and so adds to any difference between polarisations. Domains, or warmth, would average that part out. If p, d or f levels of Sb form a band edge, spin–orbit coupling mixes them, which can brighten a weak or forbidden transition, though not one that parity forbids, and can shrink the spread between polarisations. r²SCAN misplaces the f levels of Eu, so the transitions from or to them are unreliable.", "The order of its orbitals, or a slight distortion, splits polarisations that the given structure makes alike, so the spread of the onsets is unsure, and the birefringence may owe something to that order.", "The remaining notes are on the crystal's structure and ground state.", "The crystal's relaxation began in space group R-3 with 10 atoms in the primitive cell, and ended within 0.03 Å of the higher symmetry of space group Fm-3m.", "Its Eu has a moment of about 6 μB, which marks it as trivalent, or nearly so. The real trivalent ion has no moment in its ground state, since its orbital moment, which is left out here, cancels its spin. r²SCAN also puts its one empty majority-spin 4f level at or just above the Fermi level, which closes any real gap or makes it far too narrow.", "The magnetic order is undecided, since the states that were compared may fill their orbitals differently."]}, "run_times": {"this_property": ["HSE06 single point with band energies (10 atoms, 50 k-points, bands at 2 k-points, spin-polarised): 4.5 min on 16 vCPUs (Intel Xeon).", "r²SCAN single point with independent-particle optics (10 atoms, 6×6×6 k-mesh, 56 empty bands, k·p interpolation between the k-points, spin-polarised): 19 min on 4 vCPUs (Intel Xeon).", "r²SCAN single point with independent-particle optics (10 atoms, 6×6×6 k-mesh, 1 k-point for the optics, 35 empty bands, spin-polarised): 48 s on 16 vCPUs (Intel Xeon).", "Together these used 2.7 vCPU-hours."]}}